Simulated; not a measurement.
{"film": "amorphous In–Ga–Zn oxide (In:Ga:Zn = 1:3:2)", "defect": "one H in an oxygen vacancy", "method": "Plane-wave PAW DFT in VASP 6.6.1, with the potentials In_d, Ga_d_GW, Zn, O and H, at 450 eV, in a periodic amorphous cell of about 72 metal atoms, made self-consistent at the one k-point (¼, ¼, ¼). Each run begins with a rough one in PBEsol, which in a charged cell gives a BRMIX warning, as it starts from neutral atoms. Every run is a single point at a structure that r²SCAN relaxed in our DFT code, in a cell that a learned potential had quenched. A defect's structure is a minimum from a search about one site. It needn't be the lowest there, nor its charge the stable one. The cell has one defect for about 100 O, and a uniform background cancels any charge. Its O are matched to the perfect film's by the least movement, which also names any vacant site, and a distance from the defect is from the nearest of that site and its H. r²SCAN and LAK are meta-GGAs, and HSE06 is a screened hybrid. A quadrupole coupling, as NMR sees it, is C_Q = eQV_zz/h, where V_zz is the largest principal value in size of the electric field gradient at the nucleus, with the atoms at rest and no spin. η is that tensor's asymmetry, from 0 to 1, and near 1 the sign of C_Q means little. Q is 2.85783 for ²H, −25.58 for ¹⁷O, 772 for ¹¹⁵In, 107 for ⁷¹Ga and 122 for ⁶⁷Zn, in mb (Pyykkö, Mol. Phys. 116, 1328, 2018), the last good to 8%. The cores are frozen, so their polarisation is left out. The atoms described are any H, any hydroxyl's O, the nearest metal to any H on metal and, where electrons are trapped, the nearby metal or pair of metals whose spheres gain most s electrons in r²SCAN. Beside an H, those must also match the metals that hold the electrons in our DFT code. If that leaves no O or no metal, the most changed one is added, which is that within 4 Å whose 1s level the defect moves most, up or down. In, Ga and Zn count as bonded to O within 2.65, 2.35 and 2.5 Å, and to H within 2.45, 2.2 and 2.25, and H to O within 1.3. Sites with no such form, which can be most of them, give no value. Two sites that lead to one form count once, and a quantity is over those that have it in all its methods.", "film's_making": "The film is modelled by 8 cubic, periodic and stoichiometric cells of 168 atoms, with no surface and no hydrogen of their own. A learned potential cooled each from a melt, at 10 K/ps from 1,900 to 700 K, at no pressure. r²SCAN relaxed the cells to zero pressure, though a cube keeps a shear stress of about 1 GPa, and aged them: it put a vacancy (neutral, and +2) or a proton at each O, or a hydride beside each metal atom, relaxed, undid that and relaxed again, and kept any form that was over 0.04 eV lower with no O–O or metal–metal bond. A wider search can still find lower ones. A sputtered or ALD film isn't made so, and its structure may differ.", "known_errors": "Against PySCF's r²SCAN with all electrons in 11 small molecules, the gradients at In, Ga and Zn were on average 10 to 12% too small with the usual potentials, and 2 to 4% with semicore ones, which free the next s and p shells. With either they were about 4% too small at O, and 3% too large at H. In four cells of amorphous InGaZnO₄, semicore potentials raised In's by 10%, Ga's by 9% and Zn's by 4%. No value here is corrected for that. In five defects' cells with the usual potentials, a cutoff of 600 eV or four k-points moved an element's in r²SCAN by under 1% on average. No larger cell was tried, and no second code has repeated a film.", "lab_check": "Against seven measured couplings of Zn, Ga and O in crystalline oxides and hydroxides, r²SCAN's median miss was 20%, which misses our bar of 15%, LAK's 20% and HSE06's 18%. r²SCAN's were 20 to 26% too small at three Ga, 43% at the one Zn, and up to 17% too large at three O. With semicore potentials, which we tried afterwards, its median miss was 18%. We found none at In or H, or in a film.", "summary_of": "Quadrupole couplings", "density_g/cm³": 5.48, "cells": 8, "the size of ²H's C_Q at an H on metal at charge +1, in MHz": {"values": 24, "how_many_of_those_are_of_a_form_that": {"lies over another that a wider search found at its site": 2, "leaves a lasting rearrangement of the film": 1}, "mean": {"r²SCAN": 0.063, "LAK": 0.065, "HSE06": 0.065}, "standard_deviation": {"r²SCAN": 0.015, "LAK": 0.016, "HSE06": 0.015}, "least": {"r²SCAN": 0.032, "LAK": 0.033, "HSE06": 0.033}, "most": {"r²SCAN": 0.089, "LAK": 0.093, "HSE06": 0.091}, "mean_by_the_atom's_neighbours,_or_for_a_hydroxyl's_H_by_its_O's": {"Ga2 (6 values)": {"r²SCAN": 0.071, "LAK": 0.073, "HSE06": 0.074}, "GaZn (6 values)": {"r²SCAN": 0.076, "LAK": 0.079, "HSE06": 0.078}}}, "the size of ²H's C_Q at an H on metal at charge −1 (with two electrons trapped on metals), in MHz": {"values": 26, "how_many_of_those_are_of_a_form_that": {"leaves a lasting rearrangement of the film": 5, "is of a sort that in HSE06 is almost never as stable as charge +1, except in Ga-rich films with no In": 26, "lies over another that a wider search found at its site": 8, "is shallow in r²SCAN, and may ionise in a larger cell": 8, "relaxes to another structure in HSE06": 1}, "mean": {"r²SCAN": 0.066, "LAK": 0.069, "HSE06": 0.068}, "standard_deviation": {"r²SCAN": 0.015, "LAK": 0.015, "HSE06": 0.015}, "least": {"r²SCAN": 0.036, "LAK": 0.038, "HSE06": 0.038}, "most": {"r²SCAN": 0.088, "LAK": 0.09, "HSE06": 0.091}, "mean_by_the_atom's_neighbours,_or_for_a_hydroxyl's_H_by_its_O's": {"Ga (6 values)": {"r²SCAN": 0.077, "LAK": 0.08, "HSE06": 0.077}, "GaZn (9 values)": {"r²SCAN": 0.069, "LAK": 0.071, "HSE06": 0.07}, "InGa (3 values)": {"r²SCAN": 0.062, "LAK": 0.064, "HSE06": 0.064}, "InZn (3 values)": {"r²SCAN": 0.048, "LAK": 0.05, "HSE06": 0.05}}}, "the size of ¹¹⁵In's C_Q at a metal with a share of the trapped electrons at charge −1 (with two electrons trapped on metals), in MHz": {"values": 13, "how_many_of_those_are_of_a_form_that": {"leaves a lasting rearrangement of the film": 4, "is of a sort that in HSE06 is almost never as stable as charge +1, except in Ga-rich films with no In": 13, "lies over another that a wider search found at its site": 3, "is shallow in r²SCAN, and may ionise in a larger cell": 4}, "mean": {"r²SCAN": 333, "LAK": 341, "HSE06": 353}, "standard_deviation": {"r²SCAN": 106, "LAK": 105, "HSE06": 110}, "least": {"r²SCAN": 158, "LAK": 164, "HSE06": 167}, "most": {"r²SCAN": 522, "LAK": 520, "HSE06": 547}, "mean_by_the_atom's_neighbours,_or_for_a_hydroxyl's_H_by_its_O's": {"3 O (5 values)": {"r²SCAN": 387, "LAK": 398, "HSE06": 410}, "4 O (8 values)": {"r²SCAN": 300, "LAK": 306, "HSE06": 317}}}, "the size of ¹⁷O's C_Q at the most changed O within 4 Å at charge +1, in MHz": {"values": 24, "how_many_of_those_are_of_a_form_that": {"lies over another that a wider search found at its site": 2, "leaves a lasting rearrangement of the film": 1}, "mean": {"r²SCAN": 4.16, "LAK": 3.93, "HSE06": 4.3}, "standard_deviation": {"r²SCAN": 1.47, "LAK": 1.37, "HSE06": 1.51}, "least": {"r²SCAN": 1.35, "LAK": 1.34, "HSE06": 1.38}, "most": {"r²SCAN": 6.43, "LAK": 6.04, "HSE06": 6.61}, "mean_by_the_atom's_neighbours,_or_for_a_hydroxyl's_H_by_its_O's": {"Ga2Zn (6 values)": {"r²SCAN": 5.11, "LAK": 4.81, "HSE06": 5.28}, "Ga3 (3 values)": {"r²SCAN": 5.0, "LAK": 4.67, "HSE06": 5.18}, "InGa2 (3 values)": {"r²SCAN": 5.11, "LAK": 4.81, "HSE06": 5.29}, "InGa2Zn (3 values)": {"r²SCAN": 3.15, "LAK": 3.01, "HSE06": 3.27}}}, "the size of ¹⁷O's C_Q at the most changed O within 4 Å at charge −1 (with two electrons trapped on metals), in MHz": {"values": 26, "how_many_of_those_are_of_a_form_that": {"leaves a lasting rearrangement of the film": 5, "is of a sort that in HSE06 is almost never as stable as charge +1, except in Ga-rich films with no In": 26, "lies over another that a wider search found at its site": 8, "is shallow in r²SCAN, and may ionise in a larger cell": 8, "relaxes to another structure in HSE06": 1}, "mean": {"r²SCAN": 4.19, "LAK": 3.94, "HSE06": 4.36}, "standard_deviation": {"r²SCAN": 1.14, "LAK": 1.06, "HSE06": 1.17}, "least": {"r²SCAN": 2.04, "LAK": 1.95, "HSE06": 2.07}, "most": {"r²SCAN": 6.31, "LAK": 5.94, "HSE06": 6.49}, "mean_by_the_atom's_neighbours,_or_for_a_hydroxyl's_H_by_its_O's": {"Ga2Zn (7 values)": {"r²SCAN": 4.87, "LAK": 4.58, "HSE06": 5.07}, "GaZn2 (3 values)": {"r²SCAN": 5.14, "LAK": 4.74, "HSE06": 5.32}, "InGa2 (3 values)": {"r²SCAN": 4.75, "LAK": 4.47, "HSE06": 4.96}, "InGaZn (3 values)": {"r²SCAN": 4.48, "LAK": 4.19, "HSE06": 4.65}}}, "the size of ⁶⁷Zn's C_Q at a metal with a share of the trapped electrons at charge −1 (with two electrons trapped on metals), in MHz": {"values": 11, "how_many_of_those_are_of_a_form_that": {"lies over another that a wider search found at its site": 5, "is of a sort that in HSE06 is almost never as stable as charge +1, except in Ga-rich films with no In": 11, "is shallow in r²SCAN, and may ionise in a larger cell": 5, "leaves a lasting rearrangement of the film": 1}, "mean": {"r²SCAN": 23.7, "LAK": 24.4, "HSE06": 24.7}, "standard_deviation": {"r²SCAN": 13.4, "LAK": 13.6, "HSE06": 13.5}, "least": {"r²SCAN": 11.6, "LAK": 12.3, "HSE06": 13.1}, "most": {"r²SCAN": 44.9, "LAK": 45.7, "HSE06": 45.9}, "mean_by_the_atom's_neighbours,_or_for_a_hydroxyl's_H_by_its_O's": {"2 O (3 values)": {"r²SCAN": 43.7, "LAK": 44.5, "HSE06": 44.7}, "3 O (8 values)": {"r²SCAN": 16.2, "LAK": 16.8, "HSE06": 17.2}}}, "the size of ⁶⁷Zn's C_Q at the nearest metal to an H on metal at charge +1, in MHz": {"values": 4, "mean": {"r²SCAN": 20.8, "LAK": 21.2, "HSE06": 21.5}, "standard_deviation": {"r²SCAN": 2.2, "LAK": 2.2, "HSE06": 2.1}, "least": {"r²SCAN": 17.9, "LAK": 18.4, "HSE06": 18.8}, "most": {"r²SCAN": 23.0, "LAK": 23.5, "HSE06": 23.5}}, "the size of ⁶⁷Zn's C_Q at the nearest metal to an H on metal at charge −1 (with two electrons trapped on metals), in MHz": {"values": 9, "how_many_of_those_are_of_a_form_that": {"lies over another that a wider search found at its site": 2, "is of a sort that in HSE06 is almost never as stable as charge +1, except in Ga-rich films with no In": 9, "leaves a lasting rearrangement of the film": 1, "relaxes to another structure in HSE06": 1, "is shallow in r²SCAN, and may ionise in a larger cell": 2}, "mean": {"r²SCAN": 25.8, "LAK": 26.3, "HSE06": 26.6}, "standard_deviation": {"r²SCAN": 7.9, "LAK": 7.9, "HSE06": 8.1}, "least": {"r²SCAN": 11.2, "LAK": 11.7, "HSE06": 11.5}, "most": {"r²SCAN": 39.5, "LAK": 40.0, "HSE06": 40.5}}, "the size of ⁷¹Ga's C_Q at a metal with a share of the trapped electrons at charge −1 (with two electrons trapped on metals), in MHz": {"values": 22, "how_many_of_those_are_of_a_form_that": {"leaves a lasting rearrangement of the film": 3, "is of a sort that in HSE06 is almost never as stable as charge +1, except in Ga-rich films with no In": 22, "lies over another that a wider search found at its site": 7, "is shallow in r²SCAN, and may ionise in a larger cell": 4, "relaxes to another structure in HSE06": 1}, "mean": {"r²SCAN": 22.8, "LAK": 24.0, "HSE06": 23.8}, "standard_deviation": {"r²SCAN": 7.1, "LAK": 7.3, "HSE06": 7.4}, "least": {"r²SCAN": 12.8, "LAK": 13.6, "HSE06": 13.3}, "most": {"r²SCAN": 43.1, "LAK": 44.7, "HSE06": 44.9}}, "the size of ⁷¹Ga's C_Q at the nearest metal to an H on metal at charge +1, in MHz": {"values": 18, "how_many_of_those_are_of_a_form_that": {"lies over another that a wider search found at its site": 2, "leaves a lasting rearrangement of the film": 1}, "mean": {"r²SCAN": 17.6, "LAK": 17.6, "HSE06": 18.3}, "standard_deviation": {"r²SCAN": 5.0, "LAK": 5.0, "HSE06": 5.2}, "least": {"r²SCAN": 7.9, "LAK": 8.0, "HSE06": 8.6}, "most": {"r²SCAN": 26.6, "LAK": 26.7, "HSE06": 27.9}, "mean_by_the_atom's_neighbours,_or_for_a_hydroxyl's_H_by_its_O's": {"3 O and 1 H (14 values)": {"r²SCAN": 17.4, "LAK": 17.4, "HSE06": 18.0}, "4 O and 1 H (4 values)": {"r²SCAN": 18.3, "LAK": 18.4, "HSE06": 19.2}}}, "the size of ⁷¹Ga's C_Q at the nearest metal to an H on metal at charge −1 (with two electrons trapped on metals), in MHz": {"values": 15, "how_many_of_those_are_of_a_form_that": {"leaves a lasting rearrangement of the film": 4, "is of a sort that in HSE06 is almost never as stable as charge +1, except in Ga-rich films with no In": 15, "is shallow in r²SCAN, and may ionise in a larger cell": 6, "lies over another that a wider search found at its site": 5}, "mean": {"r²SCAN": 19.8, "LAK": 19.7, "HSE06": 20.4}, "standard_deviation": {"r²SCAN": 7.5, "LAK": 7.5, "HSE06": 7.7}, "least": {"r²SCAN": 8.8, "LAK": 8.7, "HSE06": 9.1}, "most": {"r²SCAN": 31.9, "LAK": 31.9, "HSE06": 32.8}, "mean_by_the_atom's_neighbours,_or_for_a_hydroxyl's_H_by_its_O's": {"3 O and 1 H (11 values)": {"r²SCAN": 21.5, "LAK": 21.4, "HSE06": 22.2}, "4 O and 1 H (4 values)": {"r²SCAN": 15.0, "LAK": 15.1, "HSE06": 15.5}}}}